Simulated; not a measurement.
{"material": "Si/Si₀.₄₃₇₅Ge₀.₅₆₂₅ on Si₀.₄₃₇₅Ge₀.₅₆₂₅(110)", "family": "junctions of silicon, germanium and tin", "design": {"substrate": "Si0.4375Ge0.5625", "face": "110", "first": "Si", "second": "Si0.4375Ge0.5625"}, "junction": "Si/Si₀.₄₃₇₅Ge₀.₅₆₂₅ on Si₀.₄₃₇₅Ge₀.₅₆₂₅(110)", "substrate": "Si0.4375Ge0.5625", "face": "110", "method": "VASP. Each layer is strained to the substrate's lattice and relaxed in r²SCAN+rVV10. Its band edges are HSE06's, plus the shift that spin–orbit coupling gives the valence edge in r²SCAN. A superlattice of the two, relaxed in r²SCAN, lines them up. An alloy's conduction edge is the centre of its lowest unfolded valley. Its valence edge comes from the centre of its cell's three top levels, split again by the standard three-band formula, with its parents' calculated splitting under this strain and the cell's own strength of spin–orbit coupling.", "check_against_measurements": {"summary": "Against 19 measured junctions on (001), the barrier for holes missed by 0.10 eV on average, which passed narrowly. Most were measured by only one laboratory each, 17 have pure silicon as one side, and only three differ in tin, by up to 10%. The four barriers for electrons all join silicon to alloys with at most 35% germanium, so those in germanium-rich or tin alloys are unchecked, as are junctions of germanium with its tin alloys, the (110) face and the gaps.", "properties": {"barrier for holes": {"bar": "met", "least_change_taken_as_resolved": "0.2 eV"}, "barrier for electrons": {"bar": "missed, with only four measured junctions against the six needed, though those were 0.05 eV off on average", "least_change_taken_as_resolved": "0.2 eV"}}}, "limits": "The atoms are at rest and the interfaces abrupt. Each layer is taken as coherent and uniform, whether or not it could be grown so. This method's gaps are mostly too small, by up to about 0.3 eV in cubic III–V compounds, 0.5 in cubic II–VI ones and 0.9 in ZnO, so it can close a narrow gap that is really open. Against the centre of the top levels in cells of 256 atoms, in r²SCAN without spin–orbit coupling, an alloy's valence edge was mostly within 0.04 eV, but up to 0.12 too low in alloys of very unlike anions, whose highest, partly localised level lay up to 0.18 above it. The small cell also mixes the valleys, so the conduction edge can lie 0.3 eV above the cell's lowest level, and is then uncertain by about 0.1.", "definition": "A barrier is the step in energy that a carrier meets in passing from the first layer into the second, as the mean of the superlattice's two interfaces. For electrons it is the second layer's conduction edge less the first's, and for holes the first layer's valence edge less the second's.", "barriers_eV": {"HSE06": {"electrons": 0.343, "holes": -0.255}, "HSE06 with spin–orbit coupling": {"electrons": 0.343, "holes": -0.317}}, "alignment_as_calculated": "of type II, with electrons in the first layer and holes in the second, whose edges lie 0.64 eV apart", "first_layer": {"material": "Si", "cell": "four atoms", "unstrained_a_by_Vegards_law_A": 5.432, "mean_strain_in_plane_percent": 2.26, "strain_along_growth_axis_percent": -1.03, "mean_tensile_stress_in_plane_GPa": 4.8, "mean_bond_lengths_A": {"Si–Si": 2.38}, "band_gap_eV": {"HSE06": 0.957, "HSE06 with spin–orbit coupling": 0.955}, "HSE06_valleys_above_conduction_edge_eV": {"Δ": [0.0, 0.0, 0.07], "X": [0.16, 0.16, 0.05], "L": [0.78, 0.78, 1.09, 1.09], "Γ": [1.94]}, "r2SCAN_splitting_of_top_two_valence_bands_eV": 0.274, "structure_before_relaxing": {"cell_A": [[3.928, 0.0, 0.0], [0.0, 5.555, 0.0], [0.0, 0.0, 3.79]], "symbols": ["Si", "Si", "Si", "Si"], "positions_A": [[0.0, 0.0, 0.947], [0.0, 1.389, 2.842], [1.964, 2.778, 2.842], [1.964, 4.166, 0.947]]}, "structure_after_relaxing": {"cell_A": [[3.928, 0.0, 0.0], [0.0, 5.555, 0.0], [0.0, 0.0, 3.802]], "symbols": ["Si", "Si", "Si", "Si"], "positions_A": [[0.0, -0.01, 0.95], [-0.0, 1.399, 2.851], [1.964, 2.767, 2.851], [1.964, 4.176, 0.95]]}}, "second_layer": {"material": "Si0.4375Ge0.5625", "cell": "one special quasirandom structure of 32 atoms", "unstrained_a_by_Vegards_law_A": 5.555, "mean_strain_in_plane_percent": 0.0, "strain_along_growth_axis_percent": -0.24, "mean_tensile_stress_in_plane_GPa": 0.3, "mean_bond_lengths_A": {"Ge–Ge": 2.44, "Si–Ge": 2.398, "Si–Si": 2.36}, "band_gap_eV": {"HSE06": 1.045, "HSE06 with spin–orbit coupling": 0.981}, "HSE06_valleys_above_conduction_edge_eV": {"Δ": [0.01, 0.01, 0.0], "X": [0.14, 0.14, 0.12], "L": [0.33, 0.35, 0.37, 0.35], "Γ": [1.26]}, "splitting_of_top_two_valence_bands_from_its_parents_under_this_strain_eV": 0.0, "small_cells_own_highest_level_above_the_valence_edge_eV": 0.017, "structure_before_relaxing": {"cell_A": [[7.856, 0.0, 0.0], [0.0, 11.11, 0.0], [0.0, 0.0, 7.856]], "symbols": ["Si", "Ge", "Ge", "Si", "Ge", "Si", "Ge", "Si", "Si", "Si", "Ge", "Si", "Ge", "Si", "Ge", "Ge", "Ge", "Ge", "Si", "Si", "Ge", "Ge", "Si", "Ge", "Ge", "Ge", "Si", "Ge", "Ge", "Si", "Si", "Ge"], "positions_A": [[0.0, 0.0, 0.982], [0.0, 1.389, 2.946], [1.964, 2.778, 2.946], [1.964, 4.166, 0.982], [0.0, 0.0, 4.91], [0.0, 1.389, 6.874], [1.964, 2.778, 6.874], [1.964, 4.166, 4.91], [0.0, 5.555, 0.982], [0.0, 6.944, 2.946], [1.964, 8.332, 2.946], [1.964, 9.721, 0.982], [0.0, 5.555, 4.91], [0.0, 6.944, 6.874], [1.964, 8.332, 6.874], [1.964, 9.721, 4.91], [3.928, 0.0, 0.982], [3.928, 1.389, 2.946], [5.892, 2.778, 2.946], [5.892, 4.166, 0.982], [3.928, 0.0, 4.91], [3.928, 1.389, 6.874], [5.892, 2.778, 6.874], [5.892, 4.166, 4.91], [3.928, 5.555, 0.982], [3.928, 6.944, 2.946], [5.892, 8.332, 2.946], [5.892, 9.721, 0.982], [3.928, 5.555, 4.91], [3.928, 6.944, 6.874], [5.892, 8.332, 6.874], [5.892, 9.721, 4.91]]}, "structure_after_relaxing": {"cell_A": [[7.856, 0.0, 0.0], [0.0, 11.11, 0.0], [0.0, 0.0, 7.837]], "symbols": ["Si", "Ge", "Ge", "Si", "Ge", "Si", "Ge", "Si", "Si", "Si", "Ge", "Si", "Ge", "Si", "Ge", "Ge", "Ge", "Ge", "Si", "Si", "Ge", "Ge", "Si", "Ge", "Ge", "Ge", "Si", "Ge", "Ge", "Si", "Si", "Ge"], "positions_A": [[0.014, -0.001, 0.95], [-0.022, 1.395, 2.904], [1.955, 2.834, 2.933], [1.933, 4.211, 0.973], [-0.017, 0.027, 4.928], [-0.022, 1.395, 6.89], [1.925, 2.805, 6.866], [1.95, 4.187, 4.907], [-0.013, 5.554, 0.979], [-0.022, 6.928, 2.906], [1.925, 8.334, 2.9], [1.932, 9.744, 0.97], [0.014, 5.583, 4.898], [-0.022, 6.927, 6.889], [1.956, 8.304, 6.895], [1.952, 9.718, 4.906], [3.913, -0.029, 0.979], [3.951, 1.424, 2.925], [5.902, 2.802, 2.902], [5.926, 4.157, 0.973], [3.946, -0.001, 4.898], [3.951, 1.423, 6.87], [5.929, 2.776, 6.895], [5.905, 4.129, 4.905], [3.943, 5.525, 0.95], [3.95, 6.954, 2.927], [5.928, 8.304, 2.929], [5.927, 9.688, 0.972], [3.913, 5.554, 4.929], [3.949, 6.952, 6.871], [5.899, 8.277, 6.866], [5.906, 9.658, 4.905]]}}, "superlattice_before_relaxing": {"cell_A": [[7.856, 0.0, 0.0], [0.0, 11.11, 0.0], [0.0, 0.0, 30.88]], "symbols": ["Si", "Si", "Si", "Si", "Si", "Si", "Si", "Si", "Si", "Si", "Si", "Si", "Si", "Si", "Si", "Si", "Si", "Si", "Si", "Si", "Si", "Si", "Si", "Si", "Si", "Si", "Si", "Si", "Si", "Si", "Si", "Si", "Si", "Si", "Si", "Si", "Si", "Si", "Si", "Si", "Si", "Si", "Si", "Si", "Si", "Si", "Si", "Si", "Si", "Si", "Si", "Si", "Si", "Si", "Si", "Si", "Si", "Si", "Si", "Si", "Si", "Si", "Si", "Si", "Si", "Ge", "Ge", "Si", "Ge", "Si", "Ge", "Si", "Si", "Si", "Ge", "Si", "Ge", "Si", "Ge", "Ge", "Ge", "Ge", "Si", "Si", "Ge", "Ge", "Si", "Ge", "Ge", "Ge", "Si", "Ge", "Ge", "Si", "Si", "Ge", "Si", "Ge", "Ge", "Si", "Ge", "Si", "Ge", "Si", "Si", "Si", "Ge", "Si", "Ge", "Si", "Ge", "Ge", "Ge", "Ge", "Si", "Si", "Ge", "Ge", "Si", "Ge", "Ge", "Ge", "Si", "Ge", "Ge", "Si", "Si", "Ge"], "positions_A": [[0.0, 11.1, 0.95], [0.0, 1.399, 2.851], [1.964, 2.767, 2.851], [1.964, 4.176, 0.95], [0.0, 11.1, 4.752], [0.0, 1.399, 6.653], [1.964, 2.767, 6.653], [1.964, 4.176, 4.752], [0.0, 11.1, 8.554], [0.0, 1.399, 10.454], [1.964, 2.767, 10.454], [1.964, 4.176, 8.554], [0.0, 11.1, 12.355], [0.0, 1.399, 14.256], [1.964, 2.767, 14.256], [1.964, 4.176, 12.355], [0.0, 5.545, 0.95], [0.0, 6.954, 2.851], [1.964, 8.322, 2.851], [1.964, 9.731, 0.95], [0.0, 5.545, 4.752], [0.0, 6.954, 6.653], [1.964, 8.322, 6.653], [1.964, 9.731, 4.752], [0.0, 5.545, 8.554], [0.0, 6.954, 10.454], [1.964, 8.322, 10.454], [1.964, 9.731, 8.554], [0.0, 5.545, 12.355], [0.0, 6.954, 14.256], [1.964, 8.322, 14.256], [1.964, 9.731, 12.355], [3.928, 11.1, 0.95], [3.928, 1.399, 2.851], [5.892, 2.767, 2.851], [5.892, 4.176, 0.95], [3.928, 11.1, 4.752], [3.928, 1.399, 6.653], [5.892, 2.767, 6.653], [5.892, 4.176, 4.752], [3.928, 11.1, 8.554], [3.928, 1.399, 10.454], [5.892, 2.767, 10.454], [5.892, 4.176, 8.554], [3.928, 11.1, 12.355], [3.928, 1.399, 14.256], [5.892, 2.767, 14.256], [5.892, 4.176, 12.355], [3.928, 5.545, 0.95], [3.928, 6.954, 2.851], [5.892, 8.322, 2.851], [5.892, 9.731, 0.95], [3.928, 5.545, 4.752], [3.928, 6.954, 6.653], [5.892, 8.322, 6.653], [5.892, 9.731, 4.752], [3.928, 5.545, 8.554], [3.928, 6.954, 10.454], [5.892, 8.322, 10.454], [5.892, 9.731, 8.554], [3.928, 5.545, 12.355], [3.928, 6.954, 14.256], [5.892, 8.322, 14.256], [5.892, 9.731, 12.355], [0.014, 11.109, 16.156], [7.834, 1.395, 18.111], [1.955, 2.834, 18.139], [1.933, 4.211, 16.179], [7.839, 0.027, 20.134], [7.834, 1.395, 22.097], [1.925, 2.805, 22.072], [1.95, 4.187, 20.113], [7.843, 5.554, 16.185], [7.834, 6.928, 18.113], [1.925, 8.334, 18.106], [1.932, 9.744, 16.176], [0.014, 5.583, 20.104], [7.833, 6.927, 22.095], [1.956, 8.304, 22.102], [1.952, 9.718, 20.112], [3.913, 11.081, 16.185], [3.951, 1.424, 18.131], [5.902, 2.802, 18.109], [5.926, 4.157, 16.179], [3.946, 11.109, 20.104], [3.951, 1.423, 22.077], [5.929, 2.776, 22.101], [5.905, 4.129, 20.112], [3.943, 5.525, 16.156], [3.95, 6.954, 18.133], [5.928, 8.304, 18.136], [5.927, 9.688, 16.178], [3.913, 5.554, 20.135], [3.949, 6.952, 22.077], [5.899, 8.277, 22.072], [5.906, 9.658, 20.111], [0.014, 11.109, 23.993], [7.834, 1.395, 25.948], [1.955, 2.834, 25.976], [1.933, 4.211, 24.016], [7.839, 0.027, 27.971], [7.834, 1.395, 29.934], [1.925, 2.805, 29.909], [1.95, 4.187, 27.95], [7.843, 5.554, 24.022], [7.834, 6.928, 25.949], [1.925, 8.334, 25.943], [1.932, 9.744, 24.013], [0.014, 5.583, 27.941], [7.833, 6.927, 29.932], [1.956, 8.304, 29.938], [1.952, 9.718, 27.949], [3.913, 11.081, 24.022], [3.951, 1.424, 25.968], [5.902, 2.802, 25.946], [5.926, 4.157, 24.016], [3.946, 11.109, 27.941], [3.951, 1.423, 29.914], [5.929, 2.776, 29.938], [5.905, 4.129, 27.948], [3.943, 5.525, 23.993], [3.95, 6.954, 25.97], [5.928, 8.304, 25.972], [5.927, 9.688, 24.015], [3.913, 5.554, 27.972], [3.949, 6.952, 29.914], [5.899, 8.277, 29.909], [5.906, 9.658, 27.948]]}, "superlattice_after_relaxing": {"cell_A": [[7.856, 0.0, 0.0], [0.0, 11.11, 0.0], [0.0, 0.0, 30.88]], "symbols": ["Si", "Si", "Si", "Si", "Si", "Si", "Si", "Si", "Si", "Si", "Si", "Si", "Si", "Si", "Si", "Si", "Si", "Si", "Si", "Si", "Si", "Si", "Si", "Si", "Si", "Si", "Si", "Si", "Si", "Si", "Si", "Si", "Si", "Si", "Si", "Si", "Si", "Si", "Si", "Si", "Si", "Si", "Si", "Si", "Si", "Si", "Si", "Si", "Si", "Si", "Si", "Si", "Si", "Si", "Si", "Si", "Si", "Si", "Si", "Si", "Si", "Si", "Si", "Si", "Si", "Ge", "Ge", "Si", "Ge", "Si", "Ge", "Si", "Si", "Si", "Ge", "Si", "Ge", "Si", "Ge", "Ge", "Ge", "Ge", "Si", "Si", "Ge", "Ge", "Si", "Ge", "Ge", "Ge", "Si", "Ge", "Ge", "Si", "Si", "Ge", "Si", "Ge", "Ge", "Si", "Ge", "Si", "Ge", "Si", "Si", "Si", "Ge", "Si", "Ge", "Si", "Ge", "Ge", "Ge", "Ge", "Si", "Si", "Ge", "Ge", "Si", "Ge", "Ge", "Ge", "Si", "Ge", "Ge", "Si", "Si", "Ge"], "positions_A": [[-0.006, 11.098, 0.958], [-0.002, 1.402, 2.855], [1.964, 2.767, 2.853], [1.961, 4.203, 0.975], [0.001, 11.102, 4.755], [0.0, 1.401, 6.655], [1.964, 2.769, 6.657], [1.964, 4.176, 4.754], [-0.0, 11.101, 8.554], [-0.0, 1.402, 10.453], [1.965, 2.766, 10.454], [1.964, 4.179, 8.556], [0.001, 11.099, 12.35], [0.002, 1.398, 14.248], [1.954, 2.774, 14.256], [1.963, 4.178, 12.352], [-0.006, 5.548, 0.962], [-0.002, 6.96, 2.858], [1.962, 8.323, 2.865], [1.961, 9.748, 0.985], [0.001, 5.544, 4.754], [-0.0, 6.955, 6.655], [1.964, 8.323, 6.658], [1.964, 9.733, 4.762], [-0.0, 5.548, 8.557], [-0.0, 6.959, 10.458], [1.965, 8.324, 10.455], [1.964, 9.733, 8.556], [0.002, 5.541, 12.352], [0.0, 6.942, 14.254], [1.955, 8.32, 14.247], [1.963, 9.735, 12.353], [3.933, 11.079, 0.989], [3.93, 1.401, 2.864], [5.892, 2.766, 2.855], [5.896, 4.178, 0.957], [3.927, 11.103, 4.762], [3.928, 1.402, 6.658], [5.892, 2.77, 6.656], [5.892, 4.179, 4.754], [3.928, 11.1, 8.553], [3.928, 1.399, 10.45], [5.891, 2.769, 10.459], [5.892, 4.179, 8.558], [3.927, 11.105, 12.35], [3.926, 1.428, 14.229], [5.902, 2.766, 14.26], [5.893, 4.18, 12.361], [3.935, 5.541, 0.965], [3.93, 6.959, 2.857], [5.893, 8.323, 2.859], [5.894, 9.722, 0.955], [3.927, 5.546, 4.753], [3.928, 6.955, 6.652], [5.892, 8.323, 6.652], [5.892, 9.736, 4.755], [3.928, 5.546, 8.551], [3.928, 6.955, 10.448], [5.891, 8.326, 10.452], [5.892, 9.733, 8.551], [3.925, 5.544, 12.345], [3.926, 6.972, 14.224], [5.9, 8.3, 14.225], [5.893, 9.738, 12.351], [0.02, 11.11, 16.148], [7.836, 1.392, 18.106], [1.955, 2.835, 18.136], [1.935, 4.183, 16.153], [7.838, 0.026, 20.132], [7.834, 1.392, 22.096], [1.925, 2.804, 22.068], [1.95, 4.187, 20.11], [7.848, 5.55, 16.172], [7.836, 6.921, 18.103], [1.926, 8.334, 18.09], [1.934, 9.726, 16.141], [0.013, 5.584, 20.101], [7.833, 6.925, 22.093], [1.956, 8.304, 22.096], [1.951, 9.715, 20.101], [3.907, 11.102, 16.145], [3.95, 1.422, 18.117], [5.902, 2.804, 18.103], [5.922, 4.156, 16.172], [3.948, 11.106, 20.093], [3.952, 1.42, 22.071], [5.93, 2.775, 22.098], [5.906, 4.126, 20.109], [3.935, 5.529, 16.141], [3.948, 6.949, 18.126], [5.929, 8.302, 18.127], [5.924, 9.698, 16.175], [3.913, 5.553, 20.134], [3.95, 6.95, 22.078], [5.9, 8.275, 22.074], [5.907, 9.651, 20.108], [0.013, 11.108, 23.993], [7.833, 1.392, 25.949], [1.954, 2.836, 25.976], [1.932, 4.209, 24.013], [7.837, 0.028, 27.978], [7.831, 1.397, 29.943], [1.935, 2.798, 29.908], [1.951, 4.186, 27.954], [7.842, 5.552, 24.018], [7.834, 6.922, 25.946], [1.922, 8.332, 25.942], [1.93, 9.742, 24.011], [0.011, 5.587, 27.945], [7.832, 6.938, 29.935], [1.965, 8.306, 29.947], [1.952, 9.715, 27.952], [3.912, 11.081, 24.023], [3.951, 1.425, 25.974], [5.903, 2.803, 25.94], [5.926, 4.156, 24.012], [3.948, 11.105, 27.947], [3.954, 1.393, 29.943], [5.919, 2.778, 29.935], [5.904, 4.125, 27.943], [3.942, 5.525, 23.996], [3.95, 6.953, 25.977], [5.931, 8.3, 25.975], [5.927, 9.686, 24.017], [3.915, 5.555, 27.985], [3.952, 6.934, 29.948], [5.891, 8.299, 29.943], [5.906, 9.65, 27.955]]}, "run_times": ["r²SCAN+rVV10 relaxation of a strained layer in VASP, 2 runs (4 to 32 atoms): 70 to 1,661 s each on 16 vCPUs (AMD EPYC).", "r²SCAN and HSE06 levels of a strained layer in VASP, 2 runs (4 to 32 atoms): 29 to 3,101 s each on 16 vCPUs (AMD EPYC).", "r²SCAN levels of a strained layer, without and with spin–orbit coupling, in VASP, 2 runs (4 to 32 atoms): 25 to 773 s each on 16 vCPUs (AMD EPYC).", "r²SCAN relaxation of the superlattice in VASP (128 atoms): 992 s on 60 vCPUs (Intel Xeon)."]}